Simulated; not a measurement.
{"formula": "Cr2Pd4Cu3", "space_group": "C2/m", "property": "orbital make-up of the electronic states", "method": {"name": "r²SCAN, with Löwdin's projections of the states", "program": "our DFT code", "known_error": "In our tests on 61 crystals, our DFT code and VASP agreed within 0.05 eV on a centre and 1 point on a share nine times in ten, but another choice of orbitals often changes a share by 10 to 60% of itself, and typically moves a centre by 0.1 eV, or by 0.3 for an early metal's d and 0.7 for a metal's p."}, "notes": ["Our DFT code projects the states on free atoms' orbitals, made orthogonal by Löwdin's method, and our own script averages over energy, so counts and shares are approximate.", "A shell's centre is the mean energy of the middle 80% of its filled states, over all its element's atoms, and its marks are the means around their 10% and 90% points. Its count includes its share of the bonds, so a formally empty shell has one too.", "Energies are from the Fermi level, and states are counted down to −12 eV, or −17 for Cr 3d. A shell may have gaps between its marks, so its centre is a mean and needn't be a level. Weight in a distant band can pull a mark far out, and the centre too.", "Densities of states are of both spins, and are converged to about 5%, except beside narrow peaks and in dips. Those at the Fermi level are averaged over about 0.1 eV, so beside a steep edge they take in its tail.", "The rest of the states lies in shells that aren't named, such as most elements' outer s, or in no orbital, as between the atoms. Most metals' empty p shells aren't projected on, so their neighbours' counts and shares take in part of that weight.", "The remaining notes are on the crystal's structure and ground state.", "r²SCAN puts the magnetic metals Cr, Fe and Co too low in energy beside many of their compounds, so one that has been made can seem unstable, most of all where that element is among its competing phases.", "r²SCAN can give a metal moments that are too large, or that the real one lacks, and can choose the wrong order."], "values": {"filled_shells": {"Cr 3d": {"electrons_per_atom": 4.9, "centre_eV": -1.82, "lower_mark_eV": -4.4, "upper_mark_eV": -0.3}, "Pd 4d": {"electrons_per_atom": 9.4, "centre_eV": -3.1, "lower_mark_eV": -4.8, "upper_mark_eV": -1.1}, "Cu 3d": {"electrons_per_atom": 9.8, "centre_eV": -2.54, "lower_mark_eV": -4.1, "upper_mark_eV": -1.3}}, "states_at_the_fermi_level_per_eV_per_atom": 0.45, "mean_states_per_eV_per_atom_in_ranges_from_the_fermi_level": {"−1.5 to 0 eV": 1.21, "−0.3 to 0 eV": 0.66, "0 to 0.3 eV": 0.4, "0 to 1.5 eV": 0.41}, "shares_at_the_fermi_level_percent": {"Cr 3d": 42, "Pd 4d": 29, "Cu 3d": 8, "the rest": 21}, "states_at_the_fermi_level_per_eV_per_atom_of_its_element": {"Cr 3d": 0.85, "Pd 4d": 0.3, "Cu 3d": 0.11}}, "structure": {"cell": {"a": 8.313, "b": 3.866, "c": 8.024, "beta": 106.33}, "sites": [["Cr", "4i", 0.3264, 0, 0.7745], ["Pd", "4i", 0.0122, 0, 0.3363], ["Pd", "4i", 0.3365, 0, 0.1127], ["Cu", "2a", 0, 0, 0], ["Cu", "4i", 0.3386, 0, 0.4486]], "relaxed_in": "r²SCAN", "starting_structure": "a calculated one from the Alexandria database"}, "ground_state": {"method": "r²SCAN", "program": "our DFT code", "energy_above_hull_meV_per_atom": 20, "magnetic_order": "antiferromagnetic"}, "notes_on_the_results": {"notes": ["Within 1.5 eV of the Fermi level the density of states, per eV and atom and averaged over about 0.1 eV, is highest (1.92) at the lower end of that range. Within 1.5 eV of the Fermi level it is lowest (0.37) at the upper end of that range."]}, "run_times": {"this_property": ["Our DFT code, r²SCAN single point with density of states (36 atoms, 5×5×5 k-mesh, 9×9×9 k-mesh for the density of states, spin-polarised): 5.8 min on 16 vCPUs (AMD EPYC)."]}}